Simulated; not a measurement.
{"formula": "Sr2CrSbO6", "space_group": "C2/m", "property": "relaxed structure and formation energy", "method": {"name": "r²SCAN+U (U = 1 eV on Cr)", "program": "dft", "known_error": "On oxides and halides with a U in our tests, it missed measured formation enthalpies by 0.03 eV per atom and volumes by 1% on average. Its competing phases and elements may have used any of our builds. Put on one zero, their energies agreed within 0.13 meV per atom in nine of ten, but about one magnetic run in fifty ended in another state."}, "notes": ["A learned potential took the relaxation's first steps, and DFT finished it. No distortion of lower symmetry was looked for, except any that an order of spins or orbitals brings, so the crystal may be unstable against one.", "The values with spin–orbit coupling rest on a further run, with no atom moved and the spins started along c. All the others leave it out.", "The hull is built from a list of measured and predicted phases of these elements, in the same method. Most of those were relaxed by a learned potential and then loosely by DFT, which in a few left the potential's cell as it was.", "The energies of the metals with a U, and of O₂, F₂ and Cl₂, each have a shift that is fitted to measured formation enthalpies.", "A label such as O1 counts that element's sites, in the structure's order.", "The formation energy is relative to fcc Sr (ferromagnetic in r²SCAN, unlike the real metal; the moments lower that metal by about 8 meV per Sr atom), Cr's fitted energy, rhombohedral Sb and O₂'s fitted energy.", "Its gap is called direct or indirect in the zone of the magnetic cell, which is twice as large as the crystal's primitive cell and folds its bands.", "In our tests on oxides, the gap in r²SCAN with a U missed measured ones by 0.5 eV on average, and was about as often too wide as too narrow.", "r²SCAN+U can choose the wrong magnetic order, or give one to a crystal that really has none."], "structure": {"cell": {"a": 9.649, "b": 5.564, "c": 5.608, "beta": 125.55}, "sites": [["Sr", "4i", 0.2503, 0, 0.7477], ["Cr", "2a", 0, 0, 0], ["Sb", "2d", 0, 0.5, 0.5], ["O", "4i", 0.2514, 0, 0.1993], ["O", "8j", 0.0275, 0.251, 0.2793]], "relaxed_in": "r²SCAN+U (U = 1 eV on Cr)", "before_relaxation": {"source": "a calculated one from the Materials Project", "space_group": "C2/m", "cell": {"a": 9.782, "b": 5.642, "c": 5.694, "beta": 125.57}, "sites": [["Sr", "4i", 0.2504, 0, 0.7463], ["Cr", "2a", 0, 0, 0], ["Sb", "2d", 0, 0.5, 0.5], ["O", "4i", 0.2518, 0, 0.1931], ["O", "8j", 0.0317, 0.2515, 0.2839]]}}, "values": {"formation_energy_eV_per_atom": -2.618, "energy_above_hull_meV_per_atom": 0, "band_gap_eV": 2.07, "gap_is_direct": false, "least_direct_gap_eV": 2.09, "density_g_per_cm3": 6.03, "volume_Å3_per_atom": 12.25, "magnetic_order": "antiferromagnetic", "kind_of_order_is_decided_in_this_method": true, "net_moment_μB_per_formula_unit": 0.0, "formation_energy_with_spin_orbit_eV_per_atom": -2.614, "band_gap_with_spin_orbit_eV": 2.07, "dimensions_of_bonding": 3, "is_polar": false, "nearest_neighbours_Å": {"Sb–O": 1.97, "Cr–O": 2.0, "Sr–O": 2.53}, "neighbours": {"Sr": "12 O at 2.53 to 3.08 Å [SrO₁₂ cuboctahedron]", "Cr": "6 O at 2.00 Å [CrO₆ octahedron]", "Sb": "6 O (2 at 1.97 and 4 at 1.98 Å) [SbO₆ octahedron]", "O1": "1 Sb at 1.97 Å, 1 Cr at 2.00 Å (Sb–O–Cr 163°) and 4 Sr (1 at 2.53, 2 at 2.80 and 1 at 3.08 Å)", "O2": "1 Sb at 1.98 Å, 1 Cr at 2.00 Å (Sb–O–Cr 168°) and 4 Sr (2 at 2.63 and 2 at 2.95 Å)"}, "shortest_distances_of_other_pairs_Å": {"Sr–Cr": 3.4, "Sr–Sb": 3.41, "Sr–Sr": 3.92, "Cr–Sb": 3.93}, "lowest_mixture_of_other_formulas": [{"formula": "Sr2Sb2O7", "space_group": "Imma", "share_of_atoms": 0.412, "formation_energy_eV_per_atom": -2.429, "structure_is_from": "the Materials Project"}, {"formula": "SrCr2O4", "space_group": "Pmmn", "share_of_atoms": 0.35, "formation_energy_eV_per_atom": -2.66, "structure_is_from": "the Materials Project"}, {"formula": "Sr6Sb2O11", "space_group": "P1", "share_of_atoms": 0.237, "formation_energy_eV_per_atom": -2.74, "structure_is_by_analogy": true}], "energy_above_that_mixture_meV_per_atom": -35}, "notes_on_the_results": {"notes": ["Through its 12 O, Sr shares faces with 6 Sr, 4 Cr and 4 Sb, and corners with 12 Sr. Through its 6 O, Cr shares faces with 8 Sr, and corners with 6 Sb. Through its 6 O, Sb shares faces with 8 Sr, and corners with 6 Cr.", "Another structure of this formula, one from OQMD in space group P2_1/c, is level with the crystal, and has nearly the same volume.", "The relaxed crystal is itself among the listed phases, one from the Materials Project, and the Materials Project or the COD lists a sample in its space group.", "Occupations of the d shells' natural orbitals, out of 1 for each spin, with U = 1 eV on Cr: Cr, majority 0.98 × 3, 0.28 × 2 and minority 0.23, 0.22, 0.11 × 3."]}, "run_times": {"relaxation_and_ground_state": ["r²SCAN+U single point, 8 runs: from 8 s (10 atoms, 4×4×4 k-mesh, light settings) to 20 s (10 atoms, 384 k-points, spin-polarised) on 4 vCPUs, summing to 95 s.", "r²SCAN+U single point, 5 runs (spin-polarised): from 6 s (10 atoms, 300 k-points) to 27 s (20 atoms, 192 k-points) on 16 vCPUs, summing to 59 s.", "r²SCAN+U relaxation (10 atoms, 4×4×4 k-mesh, spin-polarised, 5 steps): 16 s on 4 vCPUs (Intel Xeon 6975P-C).", "r²SCAN+U single point with band energies, 2 runs (20 atoms, spin-polarised): 13 s (24 k-points, bands at 13 k-points) and 51 s (192 k-points, bands at 146 k-points) on 16 vCPUs (AMD EPYC).", "r²SCAN+U single point with band energies (20 atoms, 192 k-points, bands at 33 k-points, spin-polarised): 4 s on one H100 GPU.", "r²SCAN+U+SOC single point with band energies (20 atoms, 24 k-points, bands at 13 k-points): 41 s on 16 vCPUs (AMD EPYC).", "Together these used 51 vCPU-minutes and 4 s of an H100."]}}